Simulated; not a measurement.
{"formula": "Sr2ZnIrO6", "space_group": "I4/m", "property": "orbital make-up of the electronic states", "method": {"name": "r²SCAN, with Löwdin's projections of the states", "program": "our DFT code", "known_error": "In our tests on 61 crystals, our DFT code and VASP agreed within 0.05 eV on a centre and 1 point on a share nine times in ten, but another choice of orbitals often changes a share by 10 to 60% of itself, and typically moves a centre by 0.1 eV, or by 0.3 for an early metal's d and 0.7 for a metal's p."}, "notes": ["Our DFT code projects the states on free atoms' orbitals, made orthogonal by Löwdin's method, and our own script averages over energy, so counts and shares are approximate.", "A shell's centre is the mean energy of the middle 80% of its filled states, over all its element's atoms, and its marks are the means around their 10% and 90% points. Its count includes its share of the bonds, so a formally empty shell has one too.", "What a shell has below the lowest energy that is counted, as in the 2s bands of N, O and F, is left out, so its count can be short.", "In our tests against measurement (in arXiv:1505.05245 and arXiv:2007.11150), r²SCAN put the d states of Zn and Cd 1.6 to 3.2 eV too high.", "Energies are from the valence-band top, and states are counted down to −12 eV, or −17 for Zn 3d. A shell may have gaps between its marks, so its centre is a mean and needn't be a level. Weight in a distant band can pull a mark far out, and the centre too.", "The shares of the highest filled and the lowest empty state are means over any states that are degenerate with them. Those within 0.3 eV can differ, since a flatter band nearby can outweigh that state.", "The rest of the states lies in shells that aren't named, such as most elements' outer s, or in no orbital, as between the atoms. Most metals' empty p shells aren't projected on, so their neighbours' counts and shares take in part of that weight.", "The empty d shell of Sr is projected on for the shares, and not for the counts.", "The d shell of Sr is wide enough to take in part of the neighbours' states, so its weight in the filled states can be too high.", "These states are calculated without spin–orbit coupling, which would split Ir 5d.", "The remaining notes are on the crystal's structure and ground state.", "The magnetic orders were compared without spin–orbit coupling, which is strong on Ir, and can change which is lowest.", "r²SCAN can choose the wrong magnetic order, or give one to a crystal that really has none."], "caution": "The crystal's structure or ground state is in some doubt; see the notes after the results.", "values": {"filled_shells": {"Zn 3d": {"electrons_per_atom": 9.9, "centre_eV": -5.04, "lower_mark_eV": -6.3, "upper_mark_eV": -2.7}, "Ir 5d": {"electrons_per_atom": 6.0, "centre_eV": -5.24, "lower_mark_eV": -7.1, "upper_mark_eV": -0.5}, "O 2p": {"electrons_per_atom": 5.1, "centre_eV": -2.98, "lower_mark_eV": -6.4, "upper_mark_eV": -1.0}}, "shares_within_0.3_eV_of_the_valence_band_top_percent": {"O 2p": 61, "Ir 5d": 33, "Sr 4d": 2, "Zn 3d": 1, "the rest": 3}, "shares_within_0.3_eV_of_the_conduction_band_bottom_percent": {"Ir 5d": 50, "O 2p": 43, "Sr 4d": 4, "the rest": 3}, "shares_of_the_highest_filled_state_percent": {"O 2p": 61, "Ir 5d": 32, "Sr 4d": 3, "Zn 3d": 2, "the rest": 2}, "shares_of_the_lowest_empty_state_percent": {"Ir 5d": 52, "O 2p": 36, "Sr 4d": 6, "Zn 3d": 2, "the rest": 4}}, "structure": {"cell": {"a": 5.543, "c": 8.038}, "sites": [["Sr", "4d", 0, 0.5, 0.25], ["Zn", "2a", 0, 0, 0], ["Ir", "2b", 0, 0, 0.5], ["O", "4e", 0, 0, 0.2597], ["O", "8h", 0.2147, 0.3015, 0]], "relaxed_in": "r²SCAN", "starting_structure": "a calculated one from the Open Quantum Materials Database"}, "ground_state": {"method": "r²SCAN", "program": "our DFT code", "energy_above_hull_meV_per_atom": 0, "magnetic_order": "antiferromagnetic"}, "notes_on_the_results": {"notes": ["The remaining notes are on the crystal's structure and ground state.", "Without a U, the gap in r²SCAN of a compound with moments on an open d shell can be several times too narrow."]}, "run_times": {"this_property": ["Our DFT code, r²SCAN single point with density of states, 2 runs (20 atoms, 144 k-points, 700-point k-mesh for the density of states, spin-polarised): 43 to 53 s each on 16 vCPUs (AMD EPYC).", "Of these, the runs added for the analysis of the shells (methods run: r²SCAN) used 14 vCPU-minutes.", "Of these, the runs added for the analysis of the band edges (methods run: r²SCAN) used 11 vCPU-minutes.", "A calculation may also rest on runs that weren't added for it."]}}